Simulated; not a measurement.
{"formula": "Zr5PtGa2", "space_group": "I4/mcm", "property": "magnetic moments under pressure", "method": {"name": "r²SCAN, from cells of slightly less and more volume with the shape and atoms relaxed, at 0 K", "program": "dft", "known_error": "In our tests of r²SCAN on three strongly magnetic metals, the net moment's fall with pressure was within 12% of the measured one in two of them, but three times too small in YFe₂, and in 29 crystals whose d ln m/d ln V was 1 or more, another meta-GGA found no magnetic order in half, and typically differed by a factor of two in the rest."}, "notes": ["The values leave out spin–orbit coupling.", "The remaining notes are on the crystal's structure and ground state.", "r²SCAN can give a metal moments that are too large, or that the real one lacks, and can choose the wrong order."], "caution": "Some of these results are doubtful; see the notes after them.", "values": {"log_moment_slope_with_log_volume": 2.24, "hydrostatic_bulk_modulus_GPa": 123}, "structure": {"cell": {"a": 7.062, "c": 12.888}, "sites": [["Zr", "4c", 0, 0, 0], ["Zr", "16l", 0.1671, 0.6671, 0.1508], ["Pt", "4a", 0, 0, 0.25], ["Ga", "8h", 0.3715, 0.8715, 0]], "relaxed_in": "r²SCAN", "starting_structure": "a calculated one from the Alexandria database"}, "ground_state": {"method": "r²SCAN", "program": "dft", "energy_above_hull_meV_per_atom": 65, "magnetic_order": "antiferromagnetic"}, "notes_on_the_results": {"notes": ["With 2% less and more volume (steps of 0.02 in ln V), and the shape and atoms relaxed, in the same magnetic order, the pressure changes by +2.55 and −2.36 GPa, which is a bulk modulus of 123 GPa. Each 1% of volume changes a by 0.23% and c by 0.53%.", "The integral of the spin density's size, which is 0.23 μB per atom, changes by −4.40% when squeezed and by +4.57% when stretched, so d ln m/d ln V is 2.24.", "Its elastic constants didn't settle whether the structure is mechanically stable, and these results are for it with its symmetry kept."]}, "run_times": {"this_property": ["r²SCAN relaxation in a fixed cell, 7 runs (32 atoms, 150 k-points, spin-polarised): from 40 s (1 step) to 3.2 min (3 steps) on 16 vCPUs, summing to 13 min."]}}